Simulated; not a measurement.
{"formula": "BaMnO4", "space_group": "P2_12_12_1", "property": "magnetic ordering temperature, exchange couplings and magnons", "method": {"name": "r²SCAN+U (U = 1.7 eV on Mn) fit to collinear orders' energies, with a classical Monte Carlo", "program": "The DFT code and UppASD 6.0.2", "known_error": "On oxides and fluorides with a U it was mostly too low, and came within a quarter of the measured ordering temperature for 7 of 9 in our first test but only 1 of 11 in a second, where it gave 0.1 to 2 times the measured one, and it was far too high for a ferromagnetic iodide."}, "notes": ["The couplings are from the energies of collinear orders, with the relaxed crystal held. 22 runs were made, in cells of up to 48 atoms. The k-meshes have 24 to 48 points.", "The Curie–Weiss temperature is much rougher than an ordering temperature, and can have the wrong sign where couplings compete.", "A coupling's neighbours are the number of such pairs that an atom of its first site has, on average.", "With the same couplings, quantum spins S would have mean-field and Curie–Weiss temperatures (S + 1)/S times as large as these classical ones.", "With a U the couplings and magnons may still be too strong. Classical spins order too low, which can hide that in the temperature.", "The remaining notes are on the crystal's structure and ground state.", "In our tests on oxides, the gap in r²SCAN with a U missed measured ones by 0.5 eV on average, and was about as often too wide as too narrow.", "r²SCAN+U can choose the wrong magnetic order, or give one to a crystal that really has none.", "With a U, an order of the d orbitals can distort a crystal far more than it really does."], "caution": "Some of these results are doubtful; see the notes after them.", "values": {"curie_temperature_K": 30, "mean_field_temperature_K": 38, "curie_weiss_temperature_K": 38, "model_keeps_the_order": true, "magnon_bandwidth_meV": 30, "spin_wave_stiffness_meV_Å2": 93, "exchange_stiffness_pJ_per_m": 0.41, "mean_spins_with_what_they_induce_μB": {"Mn": 1.0}, "chief_couplings": [{"pair": "Mn–Mn", "distance_Å": 4.07, "neighbours": 2, "J_meV": 1.36}, {"pair": "Mn–Mn", "distance_Å": 4.63, "neighbours": 2, "J_meV": 0.13}, {"pair": "Mn–Mn", "distance_Å": 5.38, "neighbours": 2, "J_meV": 0.8}, {"pair": "Mn–Mn", "distance_Å": 5.75, "neighbours": 2, "J_meV": 0.91}, {"pair": "Mn–Mn", "distance_Å": 5.78, "neighbours": 2, "J_meV": 0.54}, {"pair": "Mn–Mn", "distance_Å": 7.16, "neighbours": 2, "J_meV": 0.78}, {"pair": "Mn–Mn", "distance_Å": 7.22, "neighbours": 2, "J_meV": 0.04}, {"pair": "Mn–Mn", "distance_Å": 7.24, "neighbours": 2, "J_meV": 0.05}, {"pair": "Mn–Mn", "distance_Å": 7.32, "neighbours": 2, "J_meV": 0.27}]}, "structure": {"cell": {"a": 5.485, "b": 7.324, "c": 9.106}, "sites": [["Ba", "4a", 0.248, 0.0969, 0.183], ["Mn", "4a", 0.2477, 0.4424, 0.5574], ["O", "4a", 0.0079, 0.4299, 0.0803], ["O", "4a", 0.0078, 0.5729, 0.5856], ["O", "4a", 0.2428, 0.372, 0.3882], ["O", "4a", 0.2472, 0.2823, 0.6814]], "relaxed_in": "r²SCAN+U (U = 1.7 eV on Mn)", "starting_structure": "a calculated one from the Materials Project"}, "ground_state": {"method": "r²SCAN+U", "program": "dft", "energy_above_hull_meV_per_atom": 69, "magnetic_order": "ferromagnetic"}, "notes_on_the_results": {"notes": ["They are fitted to E = −Σ J e·e over pairs of unit vectors, so a positive J favours parallel spins. There are 11 couplings, out to 7.9 Å, which take in those of longer bonds. Of the couplings, 2 are too small to tell from none, and taken as none. The fit has no separate term for one bond within that reach, at 7.20 Å, so its coupling is either missing or taken in by others. The fit misses the energies by 0.03 meV per spin, where those energies span 7.4 meV per spin.", "All of one atom's couplings add up to: Mn +9.74 meV.", "In the model this order is stable against every small turn, so no spiral, canting or other order lies lower.", "The magnons are from linear spin-wave theory without anisotropy. Their stiffness is the geometric mean of three principal values that run from 80 to 120 meV Å².", "The remaining notes are on the crystal's structure and ground state.", "The crystal's relaxation began in space group Pnma with 24 atoms in the primitive cell, and didn't keep that symmetry."]}, "run_times": {"this_property": ["r²SCAN+U single point, 21 runs (spin-polarised): from 20 s (24 atoms, 48 k-points) to 84 s (48 atoms, 24 k-points) on 16 vCPUs, summing to 12 min.", "r²SCAN+U single point (24 atoms, 48 k-points, spin-polarised): 78 s on 4 vCPUs (AMD EPYC).", "UppASD, classical Heisenberg Monte Carlo temperature scan with the model's ground state and spin waves (4 spins and 36 couplings per cell, supercells of some thousands of spins): 17 s on 16 vCPUs (Intel Xeon).", "Together these used 3.4 vCPU-hours."]}}